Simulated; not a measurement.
{"series": "Competing phases: rutile TiO₂ with n times 1 Sc for Ti and 1 F for O, in the lowest arrangement found, stress-free", "what_changes": "the share", "about": "These values are gathered from the members' own records, and the series may have further members that aren't given here. A pair of members is compared in the methods that have both. The methods disagree on it if two put it in opposite orders, each by more than any stated margin, and it's otherwise too close to tell if one is within that margin. Signs are counted likewise. A percentage is null where the mean size is within the margin. Agreement between methods doesn't show that they're right.", "quantities": [{"quantity": "the anatase phase's energy over the rutile one's, in meV per formula unit", "methods_and_checks": [{"for": ["n = 0"], "about": "DFT in VASP at 0 K, in small ordered cells, from structures that the learned potential PET-MAD proposed. Each functional has its own relaxations, but for HSE06, which is on the r²SCAN+rVV10 structures. Of the checks against measurements that bear on such cells, r²SCAN+rVV10 passed none and missed 1, as the members' records say. Every method here puts undoped anatase, brookite and α-PbO₂-type TiO₂ below rutile, though all three are measured to lie above it."}, {"for": ["n = 1 in 16 formula units, Ti₁₅ScO₃₁F", "n = 1 in 8 formula units, Ti₇ScO₁₅F", "n = 2 in 8 formula units, Ti₆Sc₂O₁₄F₂"], "about": "DFT in VASP at 0 K, in small ordered cells, from structures that the learned potential PET-MAD proposed. Each functional has its own relaxations, but for HSE06, which is on the r²SCAN+rVV10 structures. Of the checks against measurements that bear on such cells, r²SCAN+rVV10 passed none and missed 1, as the members' records say. A doped cell is one arrangement in one shape of cell, either of which can decide the sign of a change. Every method here puts undoped anatase, brookite and α-PbO₂-type TiO₂ below rutile, though all three are measured to lie above it."}], "members": [{"member": "n = 0", "r²SCAN+rVV10": -4.3, "PBEsol": -62.8, "LDA": -34.6, "HSE06": -91.3}, {"member": "n = 1 in 16 formula units, Ti₁₅ScO₃₁F", "r²SCAN+rVV10": 10.5, "PBEsol": -49.1, "LDA": -20.3, "HSE06": -78.2}, {"member": "n = 1 in 8 formula units, Ti₇ScO₁₅F", "r²SCAN+rVV10": 18.6, "PBEsol": -40.3, "LDA": -10.5, "HSE06": -68.3}, {"member": "n = 2 in 8 formula units, Ti₆Sc₂O₁₄F₂", "note": "As the cell repeats, its added Sc atoms form endless rows of sites under 4.7 Å apart.", "r²SCAN+rVV10": 47.9, "PBEsol": -15.0, "LDA": 18.4, "HSE06": -40.5}], "agreement": {"margin": 1.5, "all methods": {"on_each_member's_sign": {"agree": 1, "disagree": 3}, "on_each_pair's_order": {"agree": 6, "disagree": 0}}, "PBEsol against r²SCAN+rVV10": {"on_each_member's_sign": {"agree": 1, "disagree": 3}, "on_each_pair's_order": {"agree": 6, "disagree": 0}, "mean_difference": -60.0, "mean_absolute_difference_as_percent_of_the_mean_size": 295.1, "mean_absolute_difference_in_changes_between_members_as_percent_of_their_mean_size": 8.4}, "LDA against r²SCAN+rVV10": {"on_each_member's_sign": {"agree": 2, "disagree": 2}, "on_each_pair's_order": {"agree": 6, "disagree": 0}, "mean_difference": -29.9, "mean_absolute_difference_as_percent_of_the_mean_size": 147.2, "mean_absolute_difference_in_changes_between_members_as_percent_of_their_mean_size": 3.6}, "HSE06 against r²SCAN+rVV10": {"on_each_member's_sign": {"agree": 1, "disagree": 3}, "on_each_pair's_order": {"agree": 6, "disagree": 0}, "mean_difference": -87.8, "mean_absolute_difference_as_percent_of_the_mean_size": 431.7, "mean_absolute_difference_in_changes_between_members_as_percent_of_their_mean_size": 4.1}}}, {"quantity": "the α-PbO₂-type phase's energy over the rutile one's, in meV per formula unit", "methods_and_checks": [{"for": ["n = 0"], "about": "DFT in VASP at 0 K, in small ordered cells, from structures that the learned potential PET-MAD proposed. Each functional has its own relaxations, but for HSE06, which is on the r²SCAN+rVV10 structures. Of the checks against measurements that bear on such cells, r²SCAN+rVV10 passed none and missed 1, as the members' records say. Every method here puts undoped anatase, brookite and α-PbO₂-type TiO₂ below rutile, though all three are measured to lie above it."}, {"for": ["n = 1 in 16 formula units, Ti₁₅ScO₃₁F", "n = 1 in 8 formula units, Ti₇ScO₁₅F", "n = 2 in 8 formula units, Ti₆Sc₂O₁₄F₂"], "about": "DFT in VASP at 0 K, in small ordered cells, from structures that the learned potential PET-MAD proposed. Each functional has its own relaxations, but for HSE06, which is on the r²SCAN+rVV10 structures. Of the checks against measurements that bear on such cells, r²SCAN+rVV10 passed none and missed 1, as the members' records say. A doped cell is one arrangement in one shape of cell, either of which can decide the sign of a change. Every method here puts undoped anatase, brookite and α-PbO₂-type TiO₂ below rutile, though all three are measured to lie above it."}], "members": [{"member": "n = 0", "r²SCAN+rVV10": -26.6, "PBEsol": -22.4, "LDA": -28.5, "HSE06": -6.2}, {"member": "n = 1 in 16 formula units, Ti₁₅ScO₃₁F", "r²SCAN+rVV10": -21.6, "PBEsol": -17.2, "LDA": -24.6, "HSE06": -2.6}, {"member": "n = 1 in 8 formula units, Ti₇ScO₁₅F", "r²SCAN+rVV10": -17.0, "PBEsol": -10.7, "LDA": -19.4, "HSE06": 4.8}, {"member": "n = 2 in 8 formula units, Ti₆Sc₂O₁₄F₂", "note": "As the cell repeats, its added Sc atoms form endless rows of sites under 4.7 Å apart.", "r²SCAN+rVV10": -32.5, "PBEsol": -21.9, "LDA": -34.4, "HSE06": -9.2}], "agreement": {"margin": 1.5, "all methods": {"on_each_member's_sign": {"agree": 3, "disagree": 1}, "on_each_pair's_order": {"agree": 5, "disagree": 0, "too_close_to_tell": 1}}, "PBEsol against r²SCAN+rVV10": {"on_each_member's_sign": {"agree": 4, "disagree": 0}, "on_each_pair's_order": {"agree": 5, "disagree": 0, "too_close_to_tell": 1}, "mean_difference": 6.38, "mean_absolute_difference_as_percent_of_the_mean_size": 26.1, "mean_absolute_difference_in_changes_between_members_as_percent_of_their_mean_size": 41.0}, "LDA against r²SCAN+rVV10": {"on_each_member's_sign": {"agree": 4, "disagree": 0}, "on_each_pair's_order": {"agree": 6, "disagree": 0}, "mean_difference": -2.3, "mean_absolute_difference_as_percent_of_the_mean_size": 9.4, "mean_absolute_difference_in_changes_between_members_as_percent_of_their_mean_size": 7.4}, "HSE06 against r²SCAN+rVV10": {"on_each_member's_sign": {"agree": 3, "disagree": 1}, "on_each_pair's_order": {"agree": 6, "disagree": 0}, "mean_difference": 21.1, "mean_absolute_difference_as_percent_of_the_mean_size": 86.5, "mean_absolute_difference_in_changes_between_members_as_percent_of_their_mean_size": 27.8}}}]}